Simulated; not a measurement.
{"material": "amorphous Zr₈₆Sc₈Hf₆ oxynitride with 13% N", "family": "amorphous high-κ oxides", "design": {"base": "Zr", "second": "Sc", "second_percent": 8, "third": "Hf", "third_percent": 6, "fourth": null, "fourth_percent": 0, "nitrogen": 13}, "nominal_atomic_percent": {"Hf": 2.11, "N": 8.42, "O": 56.37, "Sc": 2.82, "Zr": 30.28}, "method": "One cell of this glass, which learned potentials quenched from the melt and DFT then relaxed. One cell's values scatter about the glass's. Springs kept the hot anions from pairing. So fast a quench leaves more disorder than a real glass has, and the composition may really crystallise or unmix. VASP then calculated the cells in r²SCAN+rVV10 at one k-point, without spin. A cell counts as relaxed if no force is over 0.15 eV/Å. A learned potential proposes how the ions follow a strain or a field, and directions in which it slides are pinned. That can leave one cell's modulus a fifth too high. The moduli are Voigt's averages, an upper bound. Neighbours are counted within 1.32 times the cation's usual distance to its three nearest anions, and their means are over the cations. The mean bond length averages each kind of bond's median. The formation energy is from the elements' crystals and molecules, whose runs had their own cutoff and k-meshes, with no correction. The electrons' responses are plain r²SCAN's. The spectrum is of independent electrons on a finer mesh, with the empty bands raised by HSE06's shift. Tauc's line is fitted where α is 30,000 to 200,000 per cm, and no gap is given where it ends well below the cells' lowest transitions. The index is at 633 nm, from ε∞ in a finite field, with that spectrum's dispersion.", "check_against_measurements": {"summary": "Against measurements on dense films and bulk glasses of oxides and oxynitrides, this method's mean error, and its root-mean-square error in a change, were: density 1% low and 5% (45 cases); Young's modulus 18% low and 21% (29 cases); index 1% high and 3% (34 cases); dielectric constant κ 3% low and 37% (76 cases); Tauc gap 13% low and 23% (31 cases, and 1 with no value). Over amorphous materials of all sorts, they were 1% high and 2% for 50 bond lengths, and 1% high and 13% for 53 coordination numbers. No formation energy or thermal conductivity was compared.", "properties": {"density": {"bar": "met", "least_change_taken_as_resolved": "12%"}, "Young's modulus": {"bar": "missed, with an error in a change of 21% (23% among films), against a bar of 11% and 64% for predicting no change", "least_change_taken_as_resolved": "26%"}, "refractive index": {"bar": "missed, with an error in a change of 4.1% among films, against a bar of 3.5% and 19% for predicting no change", "least_change_taken_as_resolved": "7%"}, "dielectric constant κ": {"bar": "missed, with an error in a change of 37% (45% among films), against a bar of 15% and 90% for predicting no change", "least_change_taken_as_resolved": "57%"}, "Tauc gap": {"bar": "missed, with an error in a change of 23%, against a bar of 9% and 39% for predicting no change", "least_change_taken_as_resolved": "26%"}, "mean bond length": {"bar": "missed, with an error in a change of 2.7% among films, against a bar of 2% and 22% for predicting no change", "least_change_taken_as_resolved": "4%"}, "mean coordination number": {"bar": "missed, with an error in a change of 13% (15% among films), against a bar of 10% and 69% for predicting no change", "least_change_taken_as_resolved": "17%"}}}, "known_limit": "In the comparison with measurements, five of nine films with much La or Zr had a calculated κ of 1.6 to 1.8 times the measured one, though two of LaLuO₃ had a third too little. So a rise in κ that comes from adding either may not be real.", "atoms_in_the_cell": {"Hf": 2, "N": 8, "O": 55, "Sc": 2, "Zr": 30}, "density_g_per_cm3": 5.635, "youngs_modulus_gpa": 123.048, "mean_coordination": 6.147, "mean_bond_length_angstrom": 2.129, "formation_energy_ev_per_atom": -3.38, "static_dielectric_constant": 25.766, "refractive_index": 2.29, "tauc_gap_ev": 3.845, "bulk_modulus_gpa": 119.523, "shear_modulus_gpa": 46.314, "electronic_dielectric_constant": 5.001, "hse06_gap_between_levels_at_gamma_ev": 3.607, "failures": [], "structure_from_the_learned_potential": {"cubic_cell_side_angstrom": 10.717, "positions_angstrom": {"Hf": [[1.726, 5.388, 2.034], [8.764, 8.87, 3.915]], "N": [[0.222, 8.805, 7.155], [8.253, 7.894, 5.793], [5.338, 4.579, 8.079], [1.084, 9.152, 1.152], [8.851, 3.933, 4.234], [2.55, 9.24, 5.387], [10.402, 5.721, 5.845], [10.483, 1.122, 10.098]], "O": [[0.529, 0.889, 4.157], [1.863, 9.205, 9.526], [7.146, 10.357, 10.472], [5.712, 3.457, 10.479], [8.498, 4.533, 10.705], [4.925, 7.271, 3.795], [5.744, 0.036, 1.988], [0.002, 2.386, 2.11], [3.237, 4.348, 10.362], [6.823, 7.703, 1.354], [3.46, 5.188, 5.103], [6.443, 5.103, 5.209], [4.941, 7.241, 6.553], [3.647, 6.248, 1.48], [4.667, 8.95, 0.018], [10.343, 5.122, 1.78], [4.372, 2.118, 7.25], [9.695, 0.906, 7.44], [7.949, 2.249, 9.765], [3.252, 6.96, 9.14], [2.574, 2.725, 5.365], [4.917, 1.172, 9.997], [0.273, 6.668, 8.779], [6.444, 5.063, 2.181], [8.69, 6.898, 3.153], [9.142, 9.041, 9.231], [2.489, 4.1, 7.778], [6.712, 8.97, 3.888], [7.467, 2.824, 6.882], [3.283, 0.722, 3.958], [2.364, 1.665, 9.424], [9.13, 7.351, 0.319], [5.266, 2.875, 4.661], [0.043, 9.07, 4.199], [8.95, 10.313, 2.451], [1.571, 6.742, 3.451], [3.815, 9.963, 7.706], [1.556, 0.732, 6.997], [0.373, 3.782, 9.657], [2.092, 0.836, 1.863], [3.358, 8.804, 2.475], [5.456, 0.288, 5.515], [6.916, 0.159, 7.929], [6.272, 8.354, 8.605], [6.64, 6.161, 9.943], [8.421, 5.368, 7.804], [7.32, 1.652, 4.055], [2.162, 6.685, 6.548], [8.838, 10.707, 5.125], [1.048, 4.248, 3.879], [2.939, 3.736, 2.211], [5.467, 2.641, 2.157], [8.158, 2.309, 1.685], [1.382, 6.526, 0.314], [0.076, 3.28, 6.746]], "Sc": [[5.283, 1.09, 3.61], [8.684, 0.39, 9.112]], "Zr": [[5.284, 10.173, 8.984], [1.708, 5.312, 9.267], [2.193, 8.51, 7.444], [2.916, 8.04, 0.508], [5.45, 8.758, 2.329], [8.12, 5.973, 1.333], [4.657, 3.971, 6.143], [9.007, 4.062, 6.323], [6.855, 3.704, 3.684], [1.879, 2.324, 3.424], [9.243, 1.323, 3.24], [5.125, 6.605, 8.499], [10.051, 5.532, 3.833], [3.404, 0.615, 6.041], [7.261, 0.93, 6.133], [7.217, 4.216, 9.079], [4.072, 2.89, 9.103], [3.117, 7.308, 4.726], [0.046, 8.157, 10.185], [0.052, 10.42, 5.996], [1.679, 9.845, 3.141], [6.495, 1.547, 0.647], [1.514, 0.299, 0.055], [7.455, 8.345, 10.228], [6.413, 7.182, 5.214], [9.76, 2.944, 0.418], [1.592, 4.631, 5.914], [0.638, 2.056, 8.315], [9.64, 7.186, 7.066], [4.637, 4.42, 1.266]]}}, "structure_relaxed_by_dft": {"cubic_cell_side_angstrom": 10.716, "positions_angstrom": {"Hf": [[1.719, 5.385, 2.055], [8.764, 8.9, 3.896]], "N": [[0.213, 8.82, 7.113], [8.287, 7.856, 5.754], [5.314, 4.569, 8.075], [1.075, 9.134, 1.172], [8.851, 3.996, 4.239], [2.563, 9.248, 5.396], [10.426, 5.724, 5.889], [10.482, 1.128, 10.095]], "O": [[0.531, 0.897, 4.157], [1.848, 9.201, 9.549], [7.138, 10.338, 10.452], [5.707, 3.443, 10.467], [8.478, 4.517, 10.703], [4.94, 7.257, 3.779], [5.767, 0.028, 1.989], [0.008, 2.416, 2.115], [3.228, 4.346, 10.361], [6.877, 7.718, 1.358], [3.458, 5.184, 5.092], [6.435, 5.097, 5.222], [4.92, 7.233, 6.533], [3.631, 6.235, 1.486], [4.689, 8.913, 0.01], [10.316, 5.153, 1.799], [4.375, 2.105, 7.253], [9.675, 0.923, 7.435], [7.945, 2.226, 9.786], [3.235, 6.959, 9.138], [2.586, 2.733, 5.358], [4.901, 1.145, 10.006], [0.375, 6.757, 8.748], [6.447, 5.061, 2.169], [8.748, 6.967, 3.102], [9.151, 9.039, 9.231], [2.438, 4.053, 7.789], [6.714, 8.969, 3.905], [7.486, 2.852, 6.949], [3.297, 0.726, 3.946], [2.355, 1.673, 9.43], [9.101, 7.254, 0.21], [5.276, 2.863, 4.655], [0.043, 9.084, 4.19], [8.961, 10.343, 2.434], [1.577, 6.754, 3.471], [3.793, 9.937, 7.716], [1.553, 0.753, 6.994], [0.344, 3.804, 9.646], [2.065, 0.824, 1.864], [3.374, 8.801, 2.465], [5.467, 0.308, 5.521], [6.911, 0.16, 7.92], [6.269, 8.34, 8.565], [6.591, 6.155, 9.94], [8.416, 5.398, 7.83], [7.338, 1.675, 4.076], [2.165, 6.668, 6.545], [8.833, 10.714, 5.12], [1.039, 4.264, 3.876], [2.935, 3.733, 2.211], [5.468, 2.628, 2.157], [8.151, 2.33, 1.708], [1.358, 6.523, 0.337], [0.052, 3.259, 6.703]], "Sc": [[5.289, 1.082, 3.609], [8.693, 0.374, 9.118]], "Zr": [[5.288, 10.162, 8.97], [1.703, 5.305, 9.28], [2.158, 8.475, 7.489], [2.92, 8.03, 0.519], [5.468, 8.745, 2.318], [8.15, 5.954, 1.355], [4.652, 3.951, 6.138], [8.999, 4.098, 6.323], [6.854, 3.704, 3.677], [1.881, 2.329, 3.419], [9.254, 1.344, 3.243], [5.106, 6.593, 8.501], [10.07, 5.606, 3.872], [3.407, 0.567, 6.039], [7.275, 0.958, 6.15], [7.213, 4.196, 9.07], [4.06, 2.872, 9.101], [3.143, 7.298, 4.755], [0.036, 8.147, 10.255], [0.049, 10.447, 5.982], [1.686, 9.834, 3.137], [6.494, 1.534, 0.635], [1.513, 0.302, 0.043], [7.441, 8.306, 10.195], [6.413, 7.175, 5.21], [9.752, 2.947, 0.418], [1.595, 4.612, 5.913], [0.635, 2.07, 8.291], [9.628, 7.204, 7.099], [4.64, 4.409, 1.262]]}}, "run_times": ["melt and quench on the learned potential PET-MAD-S 1.6 (with VASP's single points, to correct its pressure), 6 runs (97 to 102 atoms): 4,381 to 8,682 s each on 4 vCPUs (AMD EPYC).", "r²SCAN+rVV10 relaxation in VASP, 5 runs (97 to 102 atoms): 231 to 1,693 s each on 16 vCPUs (AMD EPYC, Intel Xeon).", "r²SCAN response to a field in VASP, 4 runs (97 to 102 atoms): 1,131 to 2,699 s each on 16 vCPUs (AMD EPYC, Intel Xeon).", "r²SCAN+rVV10 force constants in VASP, 4 runs (97 to 102 atoms): 426 to 1,169 s each on 16 vCPUs (AMD EPYC, Intel Xeon).", "r²SCAN+rVV10 elastic constants in VASP, 5 runs (97 to 102 atoms): 437 to 1,075 s each on 16 vCPUs (AMD EPYC, Intel Xeon).", "HSE06 levels in VASP, 4 runs (97 to 102 atoms): 166 to 387 s each on 16 vCPUs (AMD EPYC, Intel Xeon).", "r²SCAN optical spectrum in VASP, 4 runs (97 to 102 atoms): 644 to 916 s each on 16 vCPUs (AMD EPYC, Intel Xeon)."]}